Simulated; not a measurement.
{"title": "Mg(C₅H₅)₂(g) + H* → MgC₅H₅* + C₅H₆(g), at a surface Ga atom on H-covered In₀.₂₅Ga₀.₇₅N(0001)", "sort": "exchange with a surface group", "process": "epitaxy on In₀.₂₅Ga₀.₇₅N from the vapour, or its doping, pretreatment or contamination", "equation": "Mg(C₅H₅)₂(g) + H* → MgC₅H₅* + C₅H₆(g)", "surface": "H-covered In₀.₂₅Ga₀.₇₅N(0001): the face that ends in Ga. Three top atoms in four bear H. The site is a surface Ga atom. In the equation, * marks a group on the surface.", "molecules": ["magnesocene"], "series": [{"series": "exchange with a surface group, as the crystal changes (reaction: Mg(C₅H₅)₂(g) + H* → MgC₅H₅* + C₅H₆(g); face: (0001); cover of the other sites: H)", "what_changes": "the crystal", "here": "In₀.₂₅Ga₀.₇₅N, at a surface Ga atom, with one top atom in four uncovered"}, {"series": "exchange with a surface group, as the face changes (reaction: Mg(C₅H₅)₂(g) + H* → MgC₅H₅* + C₅H₆(g); crystal: In₀.₂₅Ga₀.₇₅N; cover of the other sites: H)", "what_changes": "the face", "here": "(0001), at a surface Ga atom, with one top atom in four uncovered"}], "method": {"slab": "The slab has 8 atomic layers, and was built at the weighted mean of the r²SCAN+rVV10 lattice constants of GaN and InN. Its atoms are in one fixed random arrangement, apart from the site's, and other arrangements would give other values. Its lowest two layers are held, as is the underside's ending of H on three dangling bonds in four and BF₃ on the fourth. The top's reconstruction and cover were chosen, and weren't tested against others. For this record DFT relaxed all but the 45 held atoms of the slab's 126 (Ga₃₆In₁₂B₃N₄₈H₁₈F₉), in a periodic cell of 11.32 by 11.32 Å at 120° (1.11 nm²) that is 30 Å high.", "dft": "Plane-wave PAW DFT in our DFT code, with a cutoff of 570 eV (around which the plane waves fade out), a 2×2 mesh of k-points shifted from Γ by 0.5 and 0.5 of a step, Gaussian smearing of 0.02 eV and a dipole correction. Each gas is one molecule in a box, at the same cutoff. Structures were converged on r²SCAN+rVV10's own forces, to 0.03 eV/Å unless a doubt says otherwise, by our optimiser, in which a learned potential only chooses the next point. Each energy is then a single point with a search for lower electronic states, magnetic ones included. The values in HSE06-D3(BJ), rev-vdW-DF2, RPBE and ωB97M-V are such single points on r²SCAN+rVV10's structures, and not those methods' own minima or saddles. RPBE has no dispersion term, so can put a state that dispersion binds, as it does a large adsorbed molecule, far too high.", "search": "Paths were searched with the potential PET-MAD (PET-MAD-S 1.6, learned from r²SCAN without spin), with D3(BJ) added. From 1 choice of reacting atoms it relaxed 112 poses with the bonds half made, tried to climb from 19 of them to saddles, and drove the bonds from 10 other starts, and found 21 paths, repeats included. 3 of the lowest paths were then tried in DFT. The record gives one that runs downhill from the gas if there is one, and otherwise the lowest, preferring those without side reactions. Each saddle has a negative curvature in DFT, and was followed down on both sides. A lower path, or another reaction altogether, may exist. Any barrier between the gas and the path's start wasn't searched for in DFT.", "zero_point_terms": "They are harmonic, from the vibrations of 16 atoms at and around the reacting bonds, with all the others held. Each is for r²SCAN+rVV10's own states, and needn't suit a method whose value is between others. None is given for a value whose free molecule isn't wholly among those atoms. ", "warnings": "The optimiser's points go through the program's interface for dynamics, which can warn of a trajectory's energy whenever the search jumps to an unrelated structure. A real change of electronic state at a given structure shows against its single point, and is then listed as a doubt."}, "known_errors": ["This sort of step hasn't been checked against measurements. Where 17 of our saddles' energies from the gas were set against experiments, mostly for small molecules on silicon and metals, r²SCAN+rVV10 was off by 0.38 eV on average (70% of their mean size), and too low in 16. On the same structures the error was 0.30 eV (55%) in rev-vdW-DF2, 0.28 eV (51%) in RPBE.", "In 94 random steps of this kind, a second search with two to four times the tries found a path more than 0.1 eV lower, or one with no barrier, in 6, where barriers averaged 1.0 eV. Six slower ones hadn't ended, and neither search can find a mechanism that wasn't among its routes.", "On our structures, mostly of non-metals, VASP's single points repeated 133 of r²SCAN+rVV10's barriers to 0.008 eV on average (1% of their mean size), and 159 reaction energies to 0.012 eV (1%). A finer k-mesh moved such values by under 0.01 eV on average (under 1%), and by 0.17 eV at most.", "Energies are electronic ones, extrapolated to no smearing, with no zero-point, thermal or entropy terms and no spin–orbit coupling. They hold for this slab and coverage, and the slab's size wasn't varied for this case."], "doubts": ["Some of these results are doubtful; see the notes after them."], "reacting_bonds": {"site_and_mechanism": "the molecule's C atom bonds to the surface group's H atom, and the rest of the molecule stays on the surface", "bonds_to_form": ["C128–H125"], "bonds_to_break": ["Mg127–C128", "Ga6–H125"], "pairs_that_the_search_drew_together": ["Mg127–Ga6"], "bonds_free_to_break_or_stay": ["Mg127–C129", "Mg127–C130", "Mg127–C131", "Mg127–C132"]}, "outcome": "Three saddles were found on the path. The path's largest rise is from intermediate 3 to the products apart.", "values": [{"quantity": "barrier", "definition": "The energy of saddle 3 less that of intermediate 3. It's the path's largest rise from a minimum to a later saddle. In RPBE, another of the path's saddles or minima gives a larger value, which is the one given.", "eV": {"r²SCAN+rVV10": 1.22, "HSE06-D3(BJ)": 1.31, "rev-vdW-DF2": 1.08, "RPBE": 1.43, "ωB97M-V": 1.73}, "agreement": "The slab's 4 methods with dispersion span 0.65 eV, or 53% of r²SCAN+rVV10's value.", "zero_point_term_to_add_eV": {"r²SCAN+rVV10": -0.08}}, {"quantity": "saddle's energy from the gas", "definition": "The energy of saddle 3 less that of the reactants apart. It's negative where the saddle lies below the gas's level.", "eV": {"r²SCAN+rVV10": 0.09, "HSE06-D3(BJ)": -0.16, "rev-vdW-DF2": 0.11, "RPBE": 1.71, "ωB97M-V": 0.49}, "agreement": "The slab's 4 methods with dispersion disagree on the sign, and span 0.65 eV. RPBE, without dispersion, has the same sign as r²SCAN+rVV10."}, {"quantity": "reverse barrier, out of an earlier well", "definition": "The energy of saddle 1 less that of intermediate 3. It's the largest such rise on the way back from the path's end. In RPBE and ωB97M-V, another of the path's saddles or minima gives a larger value, which is the one given. Intermediate 3 comes before the step's own change is complete, and from the path's end back to it the largest rise is only 0.27 eV in r²SCAN+rVV10.", "eV": {"r²SCAN+rVV10": 0.46, "HSE06-D3(BJ)": 0.57, "rev-vdW-DF2": 0.44, "RPBE": 0.48, "ωB97M-V": 0.86}, "agreement": "The slab's 4 methods with dispersion span 0.42 eV, or 91% of r²SCAN+rVV10's value.", "zero_point_term_to_add_eV": {"r²SCAN+rVV10": -0.02}}, {"quantity": "largest rise", "definition": "Each method's own largest rise from one state to a later one, between the reactants and the products, among the states that it calculated. In r²SCAN+rVV10 it's from intermediate 3 to the products apart.", "eV": {"r²SCAN+rVV10": 1.81, "HSE06-D3(BJ)": 1.84, "rev-vdW-DF2": 1.43, "RPBE": 1.71, "ωB97M-V": 1.78}, "agreement": "The slab's 4 methods with dispersion span 0.41 eV, or 23% of r²SCAN+rVV10's value.", "zero_point_term_to_add_eV": {"r²SCAN+rVV10": 0.03}}, {"quantity": "adsorption energy", "definition": "The energy of the path's start less that of the reactants apart. It's negative where the gas binds, before it reacts. Only places near the reacting sites were searched.", "eV": {"r²SCAN+rVV10": -1.02, "HSE06-D3(BJ)": -1.16, "rev-vdW-DF2": -0.84, "RPBE": 0.27, "ωB97M-V": -1.11}, "agreement": "The slab's 4 methods with dispersion agree on the sign, and span 0.32 eV, or 31% of r²SCAN+rVV10's value. RPBE, without dispersion, has the opposite sign to r²SCAN+rVV10."}, {"quantity": "reaction energy", "definition": "The energy of the products apart less that of the reactants apart. It's negative where the step releases energy. The surface after was relaxed from this path's end, and may not be in its lowest form.", "eV": {"r²SCAN+rVV10": 0.67, "HSE06-D3(BJ)": 0.37, "rev-vdW-DF2": 0.47, "RPBE": 0.89, "ωB97M-V": 0.54}, "agreement": "The slab's 4 methods with dispersion agree on the sign, and span 0.30 eV, or 45% of r²SCAN+rVV10's value. RPBE, without dispersion, has the same sign as r²SCAN+rVV10."}, {"quantity": "reaction energy before anything leaves", "definition": "The energy of the path's end less that of the reactants apart.", "eV": {"r²SCAN+rVV10": -0.19, "HSE06-D3(BJ)": -0.6, "rev-vdW-DF2": -0.22, "RPBE": 1.23, "ωB97M-V": -0.37}, "agreement": "The slab's 4 methods with dispersion agree on the sign, and span 0.41 eV, or 216% of r²SCAN+rVV10's value. RPBE, without dispersion, has the opposite sign to r²SCAN+rVV10."}, {"quantity": "desorption energy of what leaves", "definition": "The energy of the products apart less that of the path's end. It includes the surface's relaxation afterwards, and no barrier to it was searched for.", "eV": {"r²SCAN+rVV10": 0.86, "HSE06-D3(BJ)": 0.96, "rev-vdW-DF2": 0.69, "RPBE": -0.34, "ωB97M-V": 0.91}, "agreement": "The slab's 4 methods with dispersion agree on the sign, and span 0.27 eV, or 31% of r²SCAN+rVV10's value. RPBE, without dispersion, has the opposite sign to r²SCAN+rVV10.", "zero_point_term_to_add_eV": {"r²SCAN+rVV10": -0.05}}], "rate_constants": {"about": "log₁₀ of rates in s⁻¹ over one saddle at one site, by harmonic transition-state theory. Each takes its method's energies, and r²SCAN+rVV10's quantum vibrations of the atoms that the zero-point terms cover, with those under 50 cm⁻¹ raised to that. The spread is that of the methods with dispersion. It isn't the whole error, since tunnelling, other paths, anharmonic motion and the other atoms' entropy are left out. None is given where a barrier is too low for the theory, or from a molecule that the method binds by under 3kT. They haven't been checked against measurements, and aren't rates of growth or etching.", "tables": [{"of": "From intermediate 3 over saddle 3. In RPBE another saddle or minimum gives a larger rise, so there the step is probably slower. The products lie above this saddle, so the whole step can be far slower.", "rates": [{"celsius": 700, "log10_per_second": {"r²SCAN+rVV10": 7.1, "HSE06-D3(BJ)": 6.6, "rev-vdW-DF2": 7.8, "RPBE": null, "ωB97M-V": 4.5}, "spread_in_decades": 3.3}, {"celsius": 900, "log10_per_second": {"r²SCAN+rVV10": 8.1, "HSE06-D3(BJ)": 7.8, "rev-vdW-DF2": 8.8, "RPBE": null, "ωB97M-V": 6.0}, "spread_in_decades": 2.8}, {"celsius": 1100, "log10_per_second": {"r²SCAN+rVV10": 8.9, "HSE06-D3(BJ)": 8.6, "rev-vdW-DF2": 9.4, "RPBE": null, "ωB97M-V": 7.0}, "spread_in_decades": 2.4}]}]}, "notes": ["Where two minima follow each other on the path, the saddle between them wasn't located. They can differ in conformation or in bonding."], "states": {"about": "All of these are r²SCAN+rVV10's, unless a key names another method. An atom's number is its place in the cell, and a bonded neighbour is any atom within about 1.3 times the sum of the covalent radii, which at a saddle can be a mere contact. Energies count from the surface before the step, with any arriving gas far away. An imaginary wavenumber is from DFT's curvature along a direction that the optimiser's model gave, so its size is a lower limit. Stiff vibrations are the harmonic ones above 1300 cm⁻¹, of the atoms around the reacting bonds alone. A slab's gap and edges are those of the whole thin slab at its k-points, surface states and underside included, so they aren't the material's own. Those points omit Γ, so they can overstate even the slab's gap, and serve only to compare states. Where a molecule has no bound empty level, its LUMO is a state of its box. The dipole is the whole cell's, and is positive where its positive end is on top.", "in_order": [{"state": "the surface before the step", "is": "a minimum", "lengths_Å": {"Ga6–H125": 1.55}, "stiff_vibrations_per_cm": [1966], "bonded_neighbours_Å": {"Ga6": "H125 1.55, N17 1.97, N16 2.00, N20 2.01", "H125": "Ga6 1.55"}, "bader_charges_e": {"Ga6": 1.48, "H125": -0.38}, "gap_eV": {"r²SCAN+rVV10": 2.59, "HSE06-D3(BJ)": 3.41}, "band_edges_from_the_vacuum_eV": {"r²SCAN+rVV10": {"highest_filled": -6.94, "lowest_empty": -4.35}, "HSE06-D3(BJ)": {"highest_filled": -7.44, "lowest_empty": -4.03}}, "dipole_e_Å": 0.73}, {"state": "the arriving gas", "is": "a molecule of MgC₁₀H₁₀", "lengths_Å": {"Mg127–C128": 2.32, "Mg127–C129": 2.32, "Mg127–C130": 2.32, "Mg127–C131": 2.32, "Mg127–C132": 2.32}, "bonded_neighbours_Å": {"Mg127": "10 C at 2.32 to 2.32", "C128": "H133 1.08, C129 1.42, C132 1.42, Mg127 2.32", "C129": "H134 1.08, C128 1.42, C130 1.42, Mg127 2.32", "C130": "H135 1.08, C131 1.42, C129 1.42, Mg127 2.32", "C131": "H136 1.08, C132 1.42, C130 1.42, Mg127 2.32", "C132": "H137 1.08, C131 1.42, C128 1.42, Mg127 2.32"}, "bader_charges_e": {"Mg127": 1.71, "C128": -0.2, "C129": -0.2, "C130": -0.2, "C131": -0.2, "C132": -0.2}, "homo_lumo_gap_eV": {"r²SCAN+rVV10": 5.24, "HSE06-D3(BJ)": 5.38}}, {"state": "the path's start", "is": "a minimum", "energy_eV": -1.02, "lengths_Å": {"C128–H125": 3.13, "Mg127–C128": 2.34, "Ga6–H125": 1.57, "Mg127–Ga6": 5.18, "Mg127–C129": 2.33, "Mg127–C130": 2.38, "Mg127–C131": 2.38, "Mg127–C132": 2.34}, "bonded_neighbours_Å": {"Ga6": "H125 1.57, N17 1.96, N16 1.99, N20 1.99", "H125": "Ga6 1.57", "Mg127": "10 C at 2.29 to 2.38", "C128": "H133 1.09, C129 1.45, C132 1.45, Ga10 2.32, Mg127 2.34", "C129": "H134 1.08, C130 1.39, C128 1.45, Mg127 2.33", "C130": "H135 1.08, C129 1.39, C131 1.43, Mg127 2.38", "C131": "H136 1.08, C132 1.39, C130 1.43, Mg127 2.38", "C132": "H137 1.08, C131 1.39, C128 1.45, Mg127 2.34"}, "bader_charges_e": {"Ga6": 1.5, "H125": -0.41, "Mg127": 1.71, "C128": -0.39, "C129": -0.18, "C130": -0.17, "C131": -0.17, "C132": -0.2, "sum over the atoms from the gas": 0.13}, "gap_eV": {"r²SCAN+rVV10": 2.62, "HSE06-D3(BJ)": 3.44}, "dipole_e_Å": 1.51, "other_bonds_since_the_reactants": "Ga10–C128 formed"}, {"state": "saddle 1", "is": "a saddle", "energy_eV": -0.68, "lengths_Å": {"C128–H125": 2.99, "Mg127–C128": 2.31, "Ga6–H125": 1.61, "Mg127–Ga6": 3.95, "Mg127–C129": 2.82, "Mg127–C130": 3.1, "Mg127–C131": 2.81, "Mg127–C132": 2.26}, "angles_deg": {"Mg127–C128–H125": 54, "Ga6–H125–C128": 102}, "imaginary_wavenumber_per_cm": 71, "bonded_neighbours_Å": {"Ga6": "H125 1.61, N17 1.95, N20 1.98, N16 1.98", "H125": "Ga6 1.61", "Mg127": "C132 2.26, C138 2.29, C139 2.29, C140 2.30, C142 2.30, C141 2.30, C128 2.31", "C128": "H133 1.10, C129 1.45, C132 1.48, Ga10 2.21, Mg127 2.31", "C129": "H134 1.08, C130 1.38, C128 1.45", "C130": "H135 1.08, C129 1.38, C131 1.42", "C131": "H136 1.08, C132 1.38, C130 1.42", "C132": "H137 1.08, C131 1.38, C128 1.48, Mg127 2.26"}, "bader_charges_e": {"Ga6": 1.52, "H125": -0.49, "Mg127": 1.72, "C128": -0.45, "C129": -0.08, "C130": -0.04, "C131": -0.06, "C132": -0.3}, "gap_eV": {"r²SCAN+rVV10": 2.5, "HSE06-D3(BJ)": 3.24}, "dipole_e_Å": 1.29, "other_bonds_since_the_reactants": "Ga10–C128 formed"}, {"state": "intermediate 1", "is": "a minimum", "energy_eV": -0.89, "lengths_Å": {"C128–H125": 3.03, "Mg127–C128": 2.66, "Ga6–H125": 1.62, "Mg127–Ga6": 3.58, "Mg127–C129": 3.64, "Mg127–C130": 3.99, "Mg127–C131": 3.36, "Mg127–C132": 2.38}, "other_bonds_since_the_reactants": "Ga10–C128, H120–Mg127 and H125–Mg127 formed"}, {"state": "saddle 2", "is": "a saddle", "energy_eV": -0.84, "lengths_Å": {"C128–H125": 3.11, "Mg127–C128": 2.94, "Ga6–H125": 1.63, "Mg127–Ga6": 3.4, "Mg127–C129": 4.02, "Mg127–C130": 4.52, "Mg127–C131": 3.96, "Mg127–C132": 2.89}, "angles_deg": {"Mg127–C128–H125": 37, "Ga6–H125–C128": 99}, "imaginary_wavenumber_per_cm": 74, "bonded_neighbours_Å": {"Ga6": "H125 1.63, N17 1.94, N20 1.95, N16 1.96", "H125": "Ga6 1.63, Mg127 1.95", "Mg127": "H125 1.95, H120 1.96, C140 2.29, C139 2.30, C141 2.30, C138 2.31, C142 2.32", "C128": "H133 1.10, C129 1.46, C132 1.48, Ga10 2.09", "C129": "H134 1.08, C130 1.36, C128 1.46", "C130": "H135 1.08, C129 1.36, C131 1.43", "C131": "H136 1.08, C132 1.37, C130 1.43", "C132": "H137 1.08, C131 1.37, C128 1.48"}, "bader_charges_e": {"Ga6": 1.56, "H125": -0.57, "Mg127": 1.7, "C128": -0.36, "C129": -0.05, "C130": -0.03, "C131": -0.03, "C132": -0.17}, "gap_eV": {"r²SCAN+rVV10": 1.81, "HSE06-D3(BJ)": 2.5}, "dipole_e_Å": 0.93, "other_bonds_since_the_reactants": "Ga10–C128 and H120–Mg127 formed"}, {"state": "intermediate 2", "is": "a minimum", "energy_eV": -1.08, "lengths_Å": {"C128–H125": 3.27, "Mg127–C128": 3.88, "Ga6–H125": 1.63, "Mg127–Ga6": 3.33, "Mg127–C129": 5.05, "Mg127–C130": 5.74, "Mg127–C131": 5.24, "Mg127–C132": 4.07}, "other_bonds_since_the_reactants": "Ga10–C128, H120–Mg127, H125–Mg127 and H126–Mg127 formed"}, {"state": "intermediate 3", "is": "a minimum", "energy_eV": -1.14, "lengths_Å": {"C128–H125": 2.8, "Mg127–C128": 3.27, "Ga6–H125": 1.6, "Mg127–Ga6": 3.25, "Mg127–C129": 4.48, "Mg127–C130": 4.89, "Mg127–C131": 4.14, "Mg127–C132": 3.01}, "bonded_neighbours_Å": {"Ga6": "H125 1.60, N17 1.94, N20 1.94, N16 1.96", "H125": "Ga6 1.60, Mg127 1.87", "Mg127": "H125 1.87, H126 1.96, C140 2.28, C139 2.32, C141 2.35, C138 2.40, C142 2.41", "C128": "H133 1.08, C132 1.37, C129 1.46", "C129": "H134 1.09, C128 1.46, C130 1.47, Ga10 2.08", "C130": "H135 1.08, C131 1.37, C129 1.47", "C131": "H136 1.08, C130 1.37, C132 1.43", "C132": "H137 1.08, C128 1.37, C131 1.43"}, "bader_charges_e": {"Ga6": 1.56, "H125": -0.57, "Mg127": 1.7, "C128": -0.08, "C129": -0.33, "C130": -0.1, "C131": -0.05, "C132": -0.11}, "gap_eV": {"r²SCAN+rVV10": 1.95, "HSE06-D3(BJ)": 2.64}, "dipole_e_Å": 0.99, "other_bonds_since_the_reactants": "Ga10–C129, H125–Mg127 and H126–Mg127 formed"}, {"state": "saddle 3", "is": "a saddle", "energy_eV": 0.09, "lengths_Å": {"C128–H125": 1.41, "Mg127–C128": 3.21, "Ga6–H125": 2.04, "Mg127–Ga6": 2.76, "Mg127–C129": 4.49, "Mg127–C130": 5.11, "Mg127–C131": 4.53, "Mg127–C132": 3.35}, "angles_deg": {"Mg127–C128–H125": 33, "Ga6–H125–C128": 151}, "imaginary_wavenumber_per_cm": 914, "bonded_neighbours_Å": {"Ga6": "N20 1.98, N17 1.99, N16 2.02, Mg127 2.76", "H125": "Mg127 2.18", "Mg127": "H126 1.96, H125 2.18, C140 2.29, C139 2.31, C141 2.34, C138 2.36, C142 2.37, Ga6 2.76", "C128": "H133 1.09, C132 1.42, C129 1.49", "C129": "H134 1.09, C130 1.44, C128 1.49, Ga10 2.13", "C130": "H135 1.08, C131 1.39, C129 1.44", "C131": "H136 1.08, C130 1.39, C132 1.40", "C132": "H137 1.08, C131 1.40, C128 1.42"}, "bader_charges_e": {"Ga6": 0.97, "H125": -0.14, "Mg127": 1.65, "C128": -0.11, "C129": -0.3, "C130": -0.06, "C131": -0.02, "C132": -0.05}, "gap_eV": {"r²SCAN+rVV10": 1.48, "HSE06-D3(BJ)": 1.99}, "dipole_e_Å": 1.27, "other_bonds_since_the_reactants": "Ga10–C129 and H126–Mg127 formed"}, {"state": "the path's end", "is": "a minimum", "energy_eV": -0.19, "lengths_Å": {"C128–H125": 1.1, "Mg127–C128": 3.74, "Ga6–H125": 3.0, "Mg127–Ga6": 2.63, "Mg127–C129": 4.77, "Mg127–C130": 5.07, "Mg127–C131": 4.32, "Mg127–C132": 3.44}, "bonded_neighbours_Å": {"Ga6": "N17 2.03, N20 2.05, N16 2.06, Mg127 2.63", "H125": "C128 1.10", "Mg127": "H126 2.14, C140 2.30, C141 2.33, C139 2.35, C142 2.38, C138 2.40, Ga6 2.63", "C128": "H125 1.10, H133 1.10, C132 1.49, C129 1.50", "C129": "H134 1.09, C130 1.37, C128 1.50", "C130": "H135 1.08, C129 1.37, C131 1.45", "C131": "H136 1.08, C132 1.35, C130 1.45", "C132": "H137 1.08, C131 1.35, C128 1.49"}, "bader_charges_e": {"Ga6": 0.55, "H125": 0.06, "Mg127": 1.58, "C128": 0.01, "C129": -0.17, "C130": -0.06, "C131": -0.02, "C132": -0.06}, "gap_eV": {"r²SCAN+rVV10": 1.55, "HSE06-D3(BJ)": 2.13}, "dipole_e_Å": 1.38, "other_bonds_since_the_reactants": "H126–Mg127 formed"}, {"state": "the surface after the step", "is": "a minimum", "lengths_Å": {"Mg127–Ga6": 2.62}, "bonded_neighbours_Å": {"Ga6": "N17 2.03, N20 2.05, N16 2.07, Mg127 2.62", "Mg127": "C140 2.29, C139 2.32, C141 2.33, C142 2.38, C138 2.38, Ga6 2.62, Ga3 3.30"}, "bader_charges_e": {"Ga6": 0.54, "Mg127": 1.57}, "gap_eV": {"r²SCAN+rVV10": 1.54, "HSE06-D3(BJ)": 2.13}, "band_edges_from_the_vacuum_eV": {"r²SCAN+rVV10": {"highest_filled": -5.39, "lowest_empty": -3.85}, "HSE06-D3(BJ)": {"highest_filled": -5.71, "lowest_empty": -3.58}}, "dipole_e_Å": 1.05, "other_bonds_since_the_reactants": "Ga3–Mg127 formed"}, {"state": "the leaving gas", "is": "a molecule of C₅H₆", "lengths_Å": {"C128–H125": 1.1}, "bonded_neighbours_Å": {"H125": "C128 1.10", "C128": "H133 1.10, H125 1.10, C132 1.50, C129 1.50", "C129": "H134 1.08, C130 1.35, C128 1.50", "C130": "H135 1.08, C129 1.35, C131 1.46", "C131": "H136 1.08, C132 1.35, C130 1.46", "C132": "H137 1.08, C131 1.35, C128 1.50"}, "bader_charges_e": {"H125": 0.03, "C128": 0.02, "C129": -0.05, "C130": -0.04, "C131": -0.04, "C132": -0.05}, "homo_lumo_gap_eV": {"r²SCAN+rVV10": 4.15, "HSE06-D3(BJ)": 5.0}}]}, "structures": {"about": "Positions in Å of the reacting groups and the atoms that hold them, with the vacuum along +z. The slab is periodic in its plane, so two bonded atoms may be printed a cell apart. The minima and saddles are r²SCAN+rVV10's.", "the path's start": "Ga6 3.76 3.21 16.64; Ga10 3.87 6.51 16.64; N16 4.71 1.63 15.90; N17 1.96 3.19 15.86; N20 4.76 4.86 16.12; H120 0.68 4.62 18.56; H125 3.65 3.14 18.20; H126 1.00 1.61 18.16; Mg127 3.96 5.62 21.21; C128 3.93 6.17 18.93; C129 5.08 6.80 19.54; C130 4.63 7.77 20.43; C131 3.19 7.74 20.44; C132 2.77 6.76 19.55; H133 3.95 5.13 18.59; H134 6.11 6.56 19.33; H135 5.25 8.46 20.99; H136 2.55 8.41 21.00; H137 1.75 6.47 19.37; C138 5.18 4.20 22.54; C139 4.14 4.76 23.33; C140 2.90 4.34 22.78; C141 3.17 3.52 21.66; C142 4.58 3.43 21.51; H143 6.24 4.32 22.71; H144 4.26 5.38 24.21; H145 1.91 4.58 23.16; H146 2.44 3.04 21.01; H147 5.11 2.89 20.74", "saddle 1": "Ga6 3.76 3.24 16.60; Ga10 3.89 6.52 16.67; N16 4.70 1.64 15.92; N17 1.96 3.18 15.85; N20 4.76 4.86 16.09; H120 0.63 4.50 18.53; H125 3.62 3.26 18.20; H126 1.02 1.60 18.16; Mg127 3.60 4.46 20.36; C128 4.08 6.14 18.85; C129 5.09 6.75 19.68; C130 4.48 7.41 20.72; C131 3.08 7.21 20.63; C132 2.80 6.41 19.53; H133 4.32 5.17 18.39; H134 6.15 6.65 19.52; H135 4.98 7.99 21.49; H136 2.33 7.65 21.28; H137 1.81 6.18 19.17; C138 4.96 3.31 21.79; C139 3.98 4.00 22.57; C140 2.71 3.47 22.23; C141 2.90 2.46 21.25; C142 4.29 2.36 20.98; H143 6.03 3.48 21.83; H144 4.18 4.77 23.29; H145 1.76 3.78 22.65; H146 2.12 1.87 20.78; H147 4.75 1.69 20.28", "saddle 2": "Ga6 3.77 3.23 16.54; Ga10 3.89 6.51 16.80; N16 4.70 1.62 15.91; N17 1.96 3.18 15.82; N20 4.76 4.85 16.11; H120 0.92 4.42 18.48; H125 3.53 3.16 18.15; H126 1.06 1.70 18.15; Mg127 2.39 3.77 19.60; C128 3.93 6.16 18.86; C129 4.97 6.85 19.62; C130 4.39 7.73 20.49; C131 2.96 7.61 20.38; C132 2.67 6.64 19.46; H133 4.14 5.09 18.74; H134 6.03 6.66 19.51; H135 4.91 8.41 21.15; H136 2.24 8.21 20.91; H137 1.66 6.38 19.15; C138 3.68 2.81 21.27; C139 3.11 4.01 21.77; C140 1.70 3.85 21.78; C141 1.40 2.55 21.29; C142 2.62 1.91 20.97; H143 4.73 2.62 21.14; H144 3.65 4.89 22.08; H145 0.98 4.58 22.12; H146 0.41 2.12 21.18; H147 2.73 0.91 20.57", "saddle 3": "Ga6 3.75 3.23 16.68; Ga10 3.88 6.47 16.75; N16 4.71 1.63 15.92; N17 1.96 3.21 15.81; N20 4.77 4.84 16.13; H120 0.75 4.42 18.55; H125 3.65 4.05 18.54; H126 1.07 1.72 18.09; Mg127 2.76 2.12 19.00; C128 4.02 5.04 19.48; C129 4.18 6.38 18.85; C130 3.16 7.20 19.45; C131 2.39 6.44 20.32; C132 2.94 5.16 20.40; H133 4.92 4.47 19.72; H134 5.19 6.77 18.79; H135 3.01 8.25 19.26; H136 1.51 6.78 20.85; H137 2.57 4.36 21.03; C138 4.38 0.81 20.11; C139 3.80 1.70 21.02; C140 2.41 1.37 21.14; C141 2.16 0.26 20.30; C142 3.37 -0.08 19.64; H143 5.42 0.79 19.81; H144 4.31 2.48 21.57; H145 1.70 1.84 21.80; H146 1.21 -0.22 20.15; H147 3.52 -0.94 19.01", "the path's end": "Ga6 3.73 3.18 16.81; Ga10 3.88 6.49 16.62; N16 4.73 1.63 15.89; N17 1.96 3.21 15.82; N20 4.76 4.84 16.20; H120 0.60 4.53 18.55; H125 4.88 4.45 19.27; H126 1.04 1.68 18.12; Mg127 2.92 2.07 19.06; C128 4.60 5.31 19.88; C129 4.45 6.59 19.12; C130 3.23 7.12 19.41; C131 2.48 6.21 20.25; C132 3.27 5.16 20.55; H133 5.41 5.42 20.61; H134 5.30 7.15 18.74; H135 2.88 8.11 19.13; H136 1.46 6.37 20.57; H137 3.01 4.31 21.17; C138 4.47 0.65 20.21; C139 3.92 1.57 21.12; C140 2.51 1.33 21.20; C141 2.21 0.25 20.34; C142 3.41 -0.16 19.71; H143 5.51 0.58 19.94; H144 4.47 2.31 21.69; H145 1.81 1.84 21.85; H146 1.23 -0.17 20.17; H147 3.52 -1.02 19.06"}, "notes_on_the_results": {"doubts": ["The barrier counts from a well 0.12 eV below the whole adsorbed gas, in which a ligand has passed to the surface (Ga10–C129 formed). It isn't that of a direct exchange."]}, "run_times": ["relaxations with the learned potential PET-MAD and D3(BJ) (126 atoms): 30 s on 8 vCPUs (Intel Xeon).", "search for the step's paths with the learned potential PET-MAD and D3(BJ) (147 atoms): 3,902 s on 16 vCPUs (AMD EPYC).", "r²SCAN+rVV10 relaxation in our DFT code, with the learned potential PET-MAD choosing the steps, 5 runs (126 to 147 atoms): 86 to 241 s each on 16 vCPUs (AMD EPYC).", "r²SCAN+rVV10 single point in our DFT code, with a search for lower electronic states, 13 runs (126 to 147 atoms): 187 to 886 s each on 16 vCPUs (AMD EPYC, AMD EPYC 9755, Intel Xeon 6975P-C, Intel Xeon Platinum 8488C).", "r²SCAN+rVV10 relaxation of a molecule in our DFT code, with the learned potential PET-MAD choosing the steps, 2 runs (11 to 21 atoms): 51 s each on 8 vCPUs (AMD EPYC, Intel Xeon).", "r²SCAN+rVV10 single point of a molecule in our DFT code, with a search for lower electronic states, 2 runs (11 to 21 atoms): 54 to 101 s each on 8 vCPUs (AMD EPYC, Intel Xeon).", "r²SCAN+rVV10 search for saddles and their ends in our DFT code, with the learned potential PET-MAD choosing the steps (147 atoms): 12,494 s on 16 vCPUs (Intel Xeon Platinum 8488C).", "rev-vdW-DF2 single point of a molecule in our DFT code, with a search for lower electronic states, 2 runs (11 to 21 atoms): 33 to 41 s each on 8 vCPUs (AMD EPYC, AMD EPYC 9755).", "RPBE single point of a molecule in our DFT code, with a search for lower electronic states, 2 runs (11 to 21 atoms): 18 s each on 8 vCPUs (AMD EPYC, Intel Xeon).", "HSE06-D3(BJ) single point of a molecule in our DFT code, with a search for lower electronic states (21 atoms): 14 s on one H200.", "ωB97M-V single point of a molecule in our DFT code, with a search for lower electronic states (21 atoms): 17 s on one H200.", "HSE06-D3(BJ) single point of a molecule in our DFT code, with a search for lower electronic states (11 atoms): 43 s on 8 vCPUs (Intel Xeon).", "ωB97M-V single point of a molecule in our DFT code, with a search for lower electronic states (11 atoms): 142 s on 8 vCPUs (Intel Xeon).", "rev-vdW-DF2 single point in our DFT code, with a search for lower electronic states (126 atoms): 216 s on 16 vCPUs (Intel Xeon).", "RPBE single point in our DFT code, with a search for lower electronic states (126 atoms): 203 s on 16 vCPUs (AMD EPYC 9755).", "HSE06-D3(BJ) single point in our DFT code, with a search for lower electronic states (126 atoms): 1,787 s on 16 vCPUs (Intel Xeon).", "a run of our DFT code that needed more memory, 2 runs (126 to 136 atoms): 1,493 to 2,981 s each on 16 vCPUs (AMD EPYC, Intel Xeon).", "ωB97M-V single point in our DFT code, with a search for lower electronic states (126 atoms): 2,398 s on 32 vCPUs (Intel Xeon).", "rev-vdW-DF2 single points on 7 structures in our DFT code, with a search for lower electronic states (147 atoms): 1,811 s on 16 vCPUs (Intel Xeon).", "RPBE single points on 7 structures in our DFT code, with a search for lower electronic states (147 atoms): 1,137 s on 16 vCPUs (AMD EPYC).", "HSE06-D3(BJ) single points on 7 structures in our DFT code, with a search for lower electronic states (147 atoms): 15,383 s on 16 vCPUs (Intel Xeon).", "ωB97M-V single points on 7 structures in our DFT code, with a search for lower electronic states (147 atoms): 35,831 s on 32 vCPUs (AMD EPYC 9755).", "r²SCAN+rVV10 force constants by finite differences in our DFT code, 8 runs (126 to 147 atoms): 494 to 4,779 s each on 16 vCPUs (AMD EPYC, Intel Xeon, Intel Xeon 6975P-C, Intel Xeon Platinum 8488C).", "r²SCAN+rVV10 force constants by finite differences in our DFT code, 2 runs (11 to 21 atoms): 352 to 441 s each on 8 vCPUs (AMD EPYC, Intel Xeon)."]}